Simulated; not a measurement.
{"property": "adsorption energy", "adsorbate": "Ru(EtCp)2", "adsorbate_name": "bis(ethylcyclopentadienyl)ruthenium", "adsorbate_formula": "C14H18Ru", "surface": "TiN(111), with a full layer of O in the places of the next N, and H on one O in three", "series": ["Adsorption of compounds of Ru on TiN(111), with a full layer of O in the places of the next N, and H on one O in three, changing the ligands", "Adsorption of Ru(EtCp)2 on the metals, nitrides and oxides that meet in selective deposition, changing the surface", "Adsorption of Ru(EtCp)2 on TiN(111), changing how the surface is ended"], "definition": "The energy of the slab with one adsorbate, less those of the relaxed clean slab and the free adsorbate, so that a negative one means binding. It has no zero-point, thermal or spin–orbit term.", "method": "Plane-wave PAW DFT, with a dipole correction and Gaussian smearing of 0.2 eV, extrapolated to none. r²SCAN+rVV10 relaxed the slabs at a cutoff of 570 eV with a shifted 2×2 mesh, and their energies are single points with a shifted 3×3 mesh. rev-vdW-DF2 and vdW-DF2 each relaxed the lowest structure and its references again, with no search of its own (so a looser form may be lower in it) and with the slab scaled to its own lattice, at 510 eV (570 for vdW-DF2). The free adsorbate is in a box, at Γ with 0.01 eV of smearing, relaxed from a conformer that the learned potential OrbMol chose. The DFT code's cutoffs are the middle of a smooth edge, and its single points have its search for lower electronic states. The slab's runs have no spin, and that with the adsorbate was tested for a magnetic state.", "slab": "The slab was cut from the bulk crystal, with 7 atomic layers, of which 4 are Ti. The lowest 3 are held at the bulk's places. A held layer of O covers its back. Its pattern was then repeated in a wider cell. Its cell has 84 Ti, 63 N, 42 O and 7 H, and one adsorbate on one side, which is 0.62 per nm².", "search": "The learned potential PET-MAD with D3 and another learned potential proposed poses from 240 starts and 48 further moves. DFT took a few steps in 14 trials, and went on to relax 4. The search was for the whole molecule, and didn't look for its reactions, whose products may lie much lower. A further search with PET-MAD, from 80 more starts, let the molecule's ligands slip on its metal, and DFT's trials include its best whole poses. Starts were put in contact, so a barrier may lie between the gas and a structure here.", "known_errors": "This sort of face wasn't checked against measurements. On others r²SCAN+rVV10 mostly bound small adsorbates too strongly, with mean errors of 23% for atoms, radicals and CO on bare metals, 31% for other molecules there and 41% on bare conducting compounds. Against the RPA on its own structures, on Cu, Ru, Mo and TiN, r²SCAN+rVV10 bound molecules more strongly by 0.42 eV on average (44%, in 38 cases), and atoms and radicals by 0.45 eV (12%, in 17). rev-vdW-DF2 did so by 21% and 13%. In 70 random cases, two searches that were at least as thorough as this one differed by over 0.05 eV in five (by up to 1.2 eV, or about 50%), and in a sixth only one of them found a minimum with the molecule whole. So a lower structure is missed in a few per cent or more. In 25 cases, 1.3 to 2 times the area moved the energy by 0.02 eV on average (1%), and 0.19 at most. On ten metallic faces two more held layers moved CO's and O's energies by 0.06 eV on average (2%), and by 0.13 at most.", "notes": ["The full, ordered layer is an idealised ending."], "adsorption_energy_eV": {"r²SCAN+rVV10": -1.18, "rev-vdW-DF2": -1.02, "vdW-DF2": -1.0}, "agreement": "The 3 functionals agree on the sign. They span 0.18 eV, or 15% of r²SCAN+rVV10's value.", "log10_of_the_desorption_rate_per_s": {"about": "Only an estimate, which takes the binding energy for the barrier. Its prefactor of 1e16 per second is assumed, and could be off by two or three powers of ten. Each 0.1 eV of error in the energy is about another, and r²SCAN+rVV10 mostly binds too strongly, so the true rate is probably higher, and may lie outside the range. A reaction may come first.", "150 °C": {"r²SCAN+rVV10": 2, "range_over_the_functionals": [2, 4]}, "300 °C": {"r²SCAN+rVV10": 6, "range_over_the_functionals": [6, 7]}}, "in_r²SCAN+rVV10": {"geometry": {"about": "A bond here is a distance within 0.4 Å of the sum of two covalent radii, or 0.3 Å with H.", "binding": "No atom of it is within bonding distance of the surface, and it has no ordinary hydrogen bond.", "pair_that_comes_nearest_to_a_bond_ang": {"adsorbate H to surface Ti": 2.83}, "height_of_its_lowest_C_over_the_outermost_O_ang": 2.76, "its_most_changed_bonds_free_and_adsorbed_ang": {"Ru–C": [[2.178, 2.209], [2.177, 2.203], [2.18, 2.194], [2.18, 2.167]], "C–C": [[1.523, 1.533], [1.433, 1.43], [1.428, 1.431], [1.497, 1.494]]}, "largest_move_in_the_slab_but_for_H_ang": {"Ti": 0.02}, "shortest_distance_to_its_periodic_images_ang": 6.27}, "parts_of_the_energy_eV": {"straining_the_slab": 0.02, "straining_the_adsorbate": 0.09, "between_its_periodic_images_without_the_slab": -0.01, "joining_the_two_in_those_shapes": -1.28}, "rVV10's_term_within_the_whole_eV": -0.72, "bader_charges_e": {"net_on_the_adsorbate's_atoms": 0.05}, "dipole_of_the_free_adsorbate_debye": 0.55, "work_function_clean_and_covered_eV": [3.53, 3.43], "d_band_centre_of_the_clean_site_from_the_fermi_level_eV": {"Ti": 0.75}, "other_relaxed_structures": [{"binding": "No atom of it is within bonding distance of the surface, and it has no ordinary hydrogen bond.", "energy_from_the_same_zero_eV": -1.12}], "structure": {"about": "In Å, from the slab's nearest atom, with z along the outward normal.", "cell_ang": [[13.688, 0.0, 0.0], [-6.844, 11.855, 0.0], [0.0, 0.0, 34.0]], "adsorbate": ["Ru 3.90 -3.54 2.80", "C 2.11 -3.09 3.95", "C 1.91 -2.61 2.61", "C 1.57 -1.22 2.20", "C 0.05 -1.00 2.15", "C 1.97 -3.75 1.75", "C 2.21 -4.91 2.54", "C 2.30 -4.50 3.90", "H 2.12 -2.47 4.84", "H 2.02 -0.51 2.91", "H 2.01 -1.01 1.22", "H -0.41 -1.63 1.38", "H -0.19 0.05 1.94", "H -0.41 -1.25 3.10", "H 1.79 -3.73 0.69", "H 2.31 -5.92 2.16", "H 2.48 -5.15 4.75", "C 5.67 -2.78 1.73", "C 5.57 -2.13 2.99", "C 5.48 -0.65 3.24", "C 5.15 0.16 1.99", "C 5.65 -3.14 4.00", "C 5.81 -4.41 3.35", "C 5.81 -4.18 1.95", "H 5.69 -2.28 0.77", "H 4.73 -0.46 4.02", "H 6.43 -0.31 3.66", "H 4.24 -0.19 1.52", "H 5.96 0.08 1.26", "H 5.03 1.22 2.26", "H 5.61 -2.98 5.07", "H 5.90 -5.37 3.85", "H 5.91 -4.93 1.17"], "nearest_atoms_of_the_slab": ["H 0.00 0.00 0.00", "O 0.99 -2.78 -1.08", "O 5.89 -1.09 -1.08", "H 3.89 -3.38 0.04", "H 4.91 1.69 0.01", "O 2.95 -0.53 -1.07", "O 1.97 -5.60 -1.07", "O 6.86 -3.91 -1.08", "O 3.92 -3.35 -0.95", "O 4.91 -6.17 -1.06", "Ti 2.23 -3.94 -2.10", "H 7.86 -6.74 0.01", "O 0.02 0.04 -0.96", "O -1.94 -2.22 -1.07", "O 4.90 1.73 -0.96", "H -0.95 -5.04 0.01", "O 7.84 1.16 -1.07", "Ti 7.11 -2.25 -2.10", "H 8.80 -1.68 0.01", "Ti 4.26 -1.59 -2.08", "Ti 5.28 -4.52 -2.08", "H 2.96 -8.44 0.01", "Ti 1.38 -1.14 -2.10", "O 7.84 -6.73 -0.95", "Ti 6.26 0.55 -2.09", "O -0.96 -5.04 -0.95", "O 8.81 -1.66 -0.95", "Ti -0.62 -3.27 -2.09"]}}, "as_the_other_functionals_relaxed_it": {"rev-vdW-DF2": {"lattice_longer_by_percent": 0.1, "distance_from_its_H_to_Ti_ang": 2.89}, "vdW-DF2": {"lattice_longer_by_percent": 2.5, "distance_from_its_H_to_Ti_ang": 2.97}}, "orbital_levels_from_the_vacuum_eV": {"about": "An empty level within 1.2 eV of the vacuum is left out.", "r²SCAN+rVV10": {"free_adsorbate": {"highest_filled": -4.68}}}, "runs_below": "They are those on the slab with its adsorbate, and any that ran out of memory. The references' had like inputs, and are left out with their warnings. The first steps were stopped after six on purpose, which the DFT code can call a failure.", "run_times": ["run in the DFT code that needed more memory, 3 runs: 72 to 260 s each on 8 vCPUs (AMD EPYC).", "relaxations with a learned potential, and not DFT (229 atoms): 79 s on one shared H100.", "search for poses with the learned potential PET-MAD-S 1.6.0 and D3, 2 runs (229 atoms): 2,511 to 3,067 s each on 16 vCPUs (AMD EPYC).", "r²SCAN+rVV10 first steps from several poses in the DFT code, 4 runs (229 atoms): 800 to 2,303 s each on 16 vCPUs (AMD EPYC).", "r²SCAN+rVV10 relaxation, 5 runs (229 atoms): 165 to 1,669 s each on 16 vCPUs (AMD EPYC, Intel Xeon).", "r²SCAN+rVV10 single point (229 atoms): 1,860 s on 60 vCPUs (Intel Xeon).", "r²SCAN+rVV10 single point, 2 runs (229 atoms): 400 to 427 s each on 32 vCPUs (AMD EPYC).", "rev-vdW-DF2 relaxation (229 atoms): 585 s on 16 vCPUs (AMD EPYC).", "rev-vdW-DF2 single point (229 atoms): 205 s on 32 vCPUs (Intel Xeon).", "vdW-DF2 relaxation (229 atoms): 1,191 s on 16 vCPUs (AMD EPYC).", "vdW-DF2 single point (229 atoms): 165 s on 32 vCPUs (AMD EPYC)."]}